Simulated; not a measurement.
{"formula": "Mg5Ag2In2", "space_group": "Cmce", "property": "Bader charges", "method": {"name": "r²SCAN, with Bader's analysis of the density", "program": "our DFT code", "known_error": "In our tests on over 100 crystals, our DFT code's and VASP's mean charges of an element differed by 0.01 e in the median, and by about 0.3 e at most, in perchlorates, where our DFT code's match a calculation with all the electrons."}, "notes": ["A Bader charge is not an oxidation state: in a salt it's usually smaller, and in an alloy it also counts how the atoms share the space.", "Our own script averages the atoms' charges, and gives any maximum of the density on a bond between two like atoms of a non-metal or metalloid to those atoms.", "Electrons between the atoms, as in an electride, count as an atom's unless the density has a maximum there."], "structure": {"cell": {"a": 14.536, "b": 7.393, "c": 7.444}, "sites": [["Mg", "4a", 0, 0, 0], ["Mg", "16g", 0.1223, 0.1634, 0.333], ["Ag", "8f", 0, 0.1338, 0.6336], ["In", "8d", 0.2125, 0, 0]], "relaxed_in": "r²SCAN", "starting_structure": "a calculated one from the Alexandria database"}, "values": {"mean_charges_e": {"Mg": 1.46, "Ag": -2.11, "In": -1.55}, "mean_basin_volumes_Å3": {"Mg": 7.9, "Ag": 36.6, "In": 43.6}}, "ground_state": {"method": "r²SCAN", "program": "our DFT code", "energy_above_hull_meV_per_atom": 99, "magnetic_order": "none"}, "run_times": {"this_property": ["Our DFT code, r²SCAN single point with Bader charges (18 atoms, 256 k-points): 34 s on 16 vCPUs (AMD EPYC)."]}}